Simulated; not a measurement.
{"formula": "CuZn2AlSe4", "space_group": "I-42m", "property": "point defect", "of": {"defect": "Mg on Cu's site"}, "method": {"name": "HSE06 supercell at one k-point, with the atoms held where r²SCAN left them after a search in PBEsol, and corrected for its size", "program": "VASP 6.6.1, with our DFT code for the band gap and the permittivities, and pydefect 0.10.1 for the correction", "known_error": "Twenty donors' levels were 0.13 eV from measured ones on average, but the eight deeper than 0.1 eV were 0.3 off and the worst 1.2."}, "notes": ["Charges from +1 to −1 were calculated, in a supercell of 48 atoms whose images lie 10.5 Å apart. There, at one mean-value k-point, away from Γ, VASP relaxed nine defect structures with PBEsol, and then, with r²SCAN, the best at each charge that the defect held. A relaxation stops, often at its first step in the second functional, once it is predicted to gain under 4 meV more in the first or 8 meV in the second, and that gain is counted. One that runs out of steps may have up to 50 meV left. The size correction (after Kumagai and Oba) uses a static permittivity of 9.3.", "Only the nearest neighbours are listed, so longer bonds may be left out.", "A shallow level's depth isn't the hybrid's own, since the model takes its mass and permittivity from the study in r²SCAN.", "The remaining notes are on the crystal's structure and ground state.", "r²SCAN puts Cu's and Ag's filled d levels too high, so such a compound's gap is typically 0.6 to 1.1 eV too narrow, and can close."], "caution": "Some of these results are doubtful; see the notes after them.", "structure": {"cell": {"a": 5.633, "c": 11.182}, "sites": [["Cu", "2a", 0, 0, 0], ["Zn", "4d", 0, 0.5, 0.25], ["Al", "2b", 0, 0, 0.5], ["Se", "8i", 0.2485, 0.2485, 0.3781]], "relaxed_in": "r²SCAN", "starting_structure": "a calculated one, made by putting other elements into a structure from the Materials Project or the Crystallography Open Database and relaxing it with the learned potential PET-OMat"}, "values": {"host_band_gap_eV": 2.24, "stable_charges": [1, 0], "transition_levels": [{"charges": "+1/0", "above_valence_band_eV": 2.21, "below_conduction_band_eV": 0.02, "kind": "shallow donor"}]}, "ground_state": {"method": "r²SCAN", "program": "our DFT code", "energy_above_hull_meV_per_atom": 0, "magnetic_order": "none"}, "notes_on_the_results": {"notes": ["VASP then ran HSE06 on two of the defect's structures and on the perfect cell, with the atoms held. Those are the states that were stable in r²SCAN or might become so, and the hybrid hasn't tested any other charge. The valence-band top is the perfect cell's highest level, moved by r²SCAN's step from its k-point to the true top, and the gap of 2.2 eV is HSE06's by our DFT code.", "As the Fermi level rises through the gap, the defect's charge goes from +1 to 0. (+1/0) is shallow: no deeper state of its electron was found, and a hydrogen-like model with a calculated band mass of 0.15 free-electron masses binds it by roughly 0.024 eV. No negative state was found to be stable in the gap.", "Counting from the valence-band top, the study from r²SCAN's energies, in the same gap, has (+1/0) shallow, about 0.024 eV from the conduction-band bottom by a hydrogen-like model.", "At a charge of +1, it has 4 Se at 2.53 Å, where Cu had 4 Se at 2.42 Å.", "In HSE06 some of the charge is in a band at a charge of 0, so that state is left out.", "At a charge of −1 the extra electrons spread widely from each of the search's usual starting structures that settled in PBEsol, whose conduction band lies too low. So four distorted starting structures were relaxed again at a k-point where that band lies 0.65 eV higher. The lowest structure that kept those electrons localised was relaxed in r²SCAN at the usual k-point, and kept them there too.", "These further numbers aren't settled. A state at a charge of 0 isn't counted, since some of the charge is in a band. If it is counted, then by HSE06's own states, at +1 and 0, (+1/0) lies 0.74 eV inside the conduction band. The energy of so spread an electron depends on the cell. At its one k-point, the perfect crystal's lowest empty level lies 1.07 eV above the conduction-band bottom, and the electron gains up to 0.12 eV by exchange with itself."]}, "run_times": {"this_property": ["Our DFT code, r²SCAN single point (8 atoms, 75 k-points): 11 s on 4 vCPUs (AMD EPYC).", "Our DFT code, HSE06 single point (8 atoms, 75 k-points): 30 s on 16 vCPUs (AMD EPYC).", "Our DFT code, r²SCAN single point with band energies (8 atoms, 5×5×5 k-mesh, bands at 4 k-points): 12 s on 4 vCPUs (AMD EPYC).", "Our DFT code, r²SCAN DFPT Γ-point phonons, permittivity and Born charges with their ground state (8 atoms, 147 k-points, further k-points of its own for the field's response): 46 s on 16 vCPUs (AMD EPYC).", "pydefect, finite-size charge corrections, 10 runs: 2 s each on 4 vCPUs (AMD EPYC), summing to 20 s.", "Its runs, timed or not, include those on the perfect crystal, and the semilocal search for the defect's structures."]}}